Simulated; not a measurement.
{"defect": "F in place of O", "place": "4.5 Å from the electrode's outer plane at interface 1, in the amorphous HfO₂", "stack": "amorphous HfO₂ between TiN(001) electrodes", "series": ["F in place of O, in a stack of amorphous HfO₂ between TiN(001) electrodes, by its depth"], "model": "The clean cell has 289 atoms and an area of 116 Å², with sides of 10.8 and 10.8 Å. It repeats the electrode and the oxide with no vacuum, so it's a shorted capacitor with two interfaces, whose outer planes of metal are 18.8 Å apart. The electrode is 5 atomic planes of rock-salt TiN(001). It has r²SCAN's lattice. The oxide has its exact formula, with no further oxygen for the electrode. So thin a glass lies partly in layers along the electrodes. The learned potential PET-MAD melted the oxide and cooled it over 19 ps to its bulk's density, with springs that kept the electrode whole and the layers from mixing. r²SCAN took the lowest of 3 such stacks, tried 14 local disturbances on it (none of the last round lowered it by over 0.06 eV), and relaxed its atoms and period. It is one model, and a real interface has many structures. A barrier comes from a straight line through the oxide's inner potentials, extended towards the metal, though in a glass they can bend. ", "method": "Plane-wave PAW DFT, with waves that fade out about a cutoff of 510 eV and end at 561, a shifted 2×2×1 k-mesh and 0.2 eV of Gaussian smearing, extrapolated to none. The meta-GGA r²SCAN and the screened hybrid HSE06 each relaxed all the atoms, and the meta-GGA LAK is a single point on r²SCAN's structures. Each functional's last run had a search for lower electronic states, and a free spin unless a note says otherwise. A hybrid gives the oxide the widest gap of these, and is the least suited to the metal. The learned potential PET-MAD relaxed 13 starts at this site. r²SCAN relaxed 3 of the resulting forms, and then the lowest with its ions moved as for a higher and a lower charge. HSE06 began from r²SCAN's lowest, from any near rival of another charge, and with those moves if a level lay near the Fermi level. Before r²SCAN's lowest form was chosen, another learned potential relaxed 64 distortions of the best so far, and r²SCAN relaxed 2 of the new forms that it gave. The lattice is the clean stack's. Every formation energy includes r²SCAN's step to a 4×4×1 mesh, which is +0.02 eV. The oxide's band edges are its bulk's in the same functional, lined up by the potential at its inner atoms. A glass's lie in the tails of its bands. The cell is neutral, so any charge on the defect comes from the electrodes, whose Fermi level sets it. Every value is for this cell's 8.6 × 10¹³ defects per cm², with no correction to a lone defect. Inside the oxide that density favours smaller charges, lowers a positive defect's levels and raises a negative one's. No value has vibrations or temperature.", "known_errors": "Against 10 measured barriers for electrons, in stacks with stoichiometric interfaces, HSE06 was 1.34 eV off on average (42% of their size), mostly too low. That failed our check, as it did no better between like cases than predicting no change. Against 8 measured barriers for electrons, in stacks with oxidised interfaces, HSE06 was 0.80 eV off on average (25% of their size), mostly too low. That failed our check, as it did no better between like cases than predicting no change. A defect's shift of the barrier had the measured sign in 9 of 9 cases in HSE06, as a median over sites, though 7 of those medians were under 0.1 eV. No formation energy or size of a shift was checked. Where this model's barriers differ from a real gate's, a defect inside the oxide can take another charge there, and its energy differs by about its charge times that. In r²SCAN, doubling the cell's area (at one k-point) lowered the formation energies of charged defects inside the oxide by 0.07 to 0.21 eV in HfO₂ (four cases, averaging 3.5% of their mean size) and by 0.4 to 0.5 eV in SiO₂ (three, 23%). It moved two in amorphous Al₂O₃ by −0.1 and +0.7 eV, the second of which had rebuilt the small cell's glass, and two at an interface by up to 0.06 eV. A harder search, from other random starts, agreed within 0.02 eV in 22 of 23 sampled cases, and lowered one O vacancy in a glass by 1.4 eV (23%). Both used only PET-MAD. Further starts from another learned potential lowered 5 of 50 cases by over 0.1 eV, by a median of 0.4 eV (19%) and up to 4.8, and the method says whether this case had those. No search annealed, so a lower form can still be missed, above all in a glass.", "notes": ["In HSE06 and r²SCAN the bonding also changed over 5 Å from the defect (Hf231–O250, Hf134–O191 and Hf192–O226), which is particular to this model, and the bands' shifts include that dipole. Atoms there moved by up to 0.7 Å, so in another cell the energy could differ by half an eV or more.", "In HSE06 the spins of far atoms differ from the clean stack's, which adds noise to that energy."], "conventions": "A formation energy exchanges atoms with F₂ molecules and O₂ molecules. Edges and peaks count from the Fermi level, and the near atoms' places from the defect, with z rising through the oxide from interface 1 to 2. The barrier runs from the Fermi level to the oxide's conduction edge, and HSE06's is for its own relaxed stack. The bands' shift fades towards a far electrode because the two are shorted. The barrier's shift follows that of the bands back to the nearer interface, and a positive one raises the electrode's effective work function. A peak is one in the density of Kohn–Sham states on the oxide's atoms near the defect, between −5 and +2.8 eV, and isn't a charge transition level. An orbital of both spins that lay wholly on those atoms would count as two states. The defect's charge state counts from the clean site, and is inferred from the count of electrons, the spin and the electrode's gain of Bader electrons, where those agree. Other charge states are given if they were found within 0.7 eV in r²SCAN, or 0.35 in HSE06. The electrode's gain is a tenth to four fifths of the charge, since the oxide's polarisation offsets part of it, and its outer layer can take part.", "the_site_in_the_clean_stack_in_r²SCAN": [{"atom": "O148", "bonds_angstrom": ["Hf 2.05", "Hf 2.09", "Hf 2.25"], "bader_charge": -1.32}], "formation_energy_eV": {"HSE06": -0.68, "LAK": -0.62, "r²SCAN": -0.64}, "inferred_charge_state": {"LAK": "+1", "r²SCAN": "+1"}, "electron_barrier_of_the_clean_interface_eV": {"HSE06": 1.36, "LAK": 1.04, "r²SCAN": 1.04}, "shift_of_that_barrier_eV": {"HSE06": -0.09}, "agreement_of_the_functionals": {"formation_energy": "the same sign in all, with a spread of 0.06 eV, or 9% of its mean size"}, "relaxed_structure": {"HSE06": {"bonds_angstrom": {"F290": {"Hf205": 2.1, "Hf258": 2.2}}, "new_bonds_between_host_atoms_angstrom": {"Hf134–O159": 2.22, "O153–Hf224": 2.01, "O207–Hf219": 2.44, "O223–Hf224": 2.02, "Hf231–O250": 2.78}, "broken_bonds_angstrom": {"Hf134–O191": 3.2, "Hf140–O159": 2.89, "O153–Hf281": 3.08, "Hf192–O226": 3.07, "O201–Hf224": 3.34}, "largest_move_of_a_host_atom_angstrom": {"within 5 Å": 1.13, "beyond": 0.75}, "near_atoms_angstrom": {"F290": [0.0, 0.0, 0.0], "Hf205": [-1.35, -1.22, 1.05], "Hf258": [-1.19, 1.64, -0.85], "O158": [-2.5, 0.37, 0.04], "O220": [-0.32, -2.58, -0.17], "O160": [0.13, 2.53, 0.6], "O184": [0.06, 1.21, -2.34], "O173": [-1.03, 0.47, 2.44], "O201": [0.58, -1.92, 2.05], "O270": [2.64, 1.44, -0.08], "O155": [1.9, 0.42, 2.52], "Hf195": [0.44, 1.85, 2.59], "Hf266": [2.15, 1.32, -2.19], "Hf224": [3.27, -0.27, 0.94], "O144": [2.47, -0.67, -2.38], "O216": [-1.87, -1.73, -2.48], "O182": [2.68, -2.42, -0.12]}}, "r²SCAN": {"bonds_angstrom": {"F290": {"Hf205": 2.11, "Hf258": 2.2}}, "new_bonds_between_host_atoms_angstrom": {"Hf134–O159": 2.25, "O153–Hf224": 2.02, "O207–Hf219": 2.44, "O223–Hf224": 2.02, "Hf231–O250": 2.73}, "broken_bonds_angstrom": {"Hf134–O191": 3.19, "O153–Hf281": 3.0, "Hf192–O226": 3.04, "O201–Hf224": 3.34}, "largest_move_of_a_host_atom_angstrom": {"within 5 Å": 1.12, "beyond": 0.69}}}, "other_minima_without_the_electronic_search": {"r²SCAN": [{"eV_higher": 0.21, "bonded_to": "two Hf"}, {"eV_higher": 0.68, "bonded_to": "two Hf"}]}, "electrons": {"HSE06": {"oxide_edges_nearest_the_defect_in_the_clean_stack_eV": {"valence": -4.24, "conduction": 1.31}, "those_edges_as_the_layer_of_defects_shifts_them_eV": {"valence": -4.31, "conduction": 1.24}, "peaks_that_it_adds_in_that_gap": "none found", "bader_electrons_gained_by_the_electrode": 0.51, "bader_charges": {"F290": -0.8, "Hf205": 2.83, "Hf258": 2.77}, "their_changes_from_the_clean_stack": {"Hf205": 0.04, "Hf258": 0.02}, "spin_on_the_near_atoms_muB": 0.0, "shift_of_the_oxide's_bands_eV_by_distance_from_that_interface": {"4 Å": -0.08, "8 Å": -0.07, "10 Å": -0.01, "12 Å": -0.01, "15 Å": 0.0}}, "LAK": {"oxide_edges_nearest_the_defect_in_the_clean_stack_eV": {"valence": -3.6, "conduction": 0.98}, "those_edges_as_the_layer_of_defects_shifts_them_eV": {"valence": -3.69, "conduction": 0.89}, "peaks_that_it_adds_in_that_gap": "none found", "bader_electrons_gained_by_the_electrode": 0.52, "bader_charges": {"F290": -0.81, "Hf205": 2.83, "Hf258": 2.76}, "their_changes_from_the_clean_stack": {"Hf205": 0.04, "Hf258": 0.02}, "spin_on_the_near_atoms_muB": 0.0, "shift_of_the_oxide's_bands_eV_by_distance_from_that_interface": {"4 Å": -0.1, "8 Å": -0.09, "10 Å": -0.04, "12 Å": -0.03, "15 Å": -0.02}}, "r²SCAN": {"oxide_edges_nearest_the_defect_in_the_clean_stack_eV": {"valence": -3.45, "conduction": 0.99}, "those_edges_as_the_layer_of_defects_shifts_them_eV": {"valence": -3.54, "conduction": 0.9}, "peaks_that_it_adds_in_that_gap": "none found", "bader_electrons_gained_by_the_electrode": 0.5, "bader_charges": {"F290": -0.79, "Hf205": 2.78, "Hf258": 2.72}, "their_changes_from_the_clean_stack": {"Hf205": 0.04, "Hf258": 0.02}, "spin_on_the_near_atoms_muB": 0.0, "shift_of_the_oxide's_bands_eV_by_distance_from_that_interface": {"4 Å": -0.09, "8 Å": -0.09, "10 Å": -0.04, "12 Å": -0.03, "15 Å": -0.02}}}, "run_times": ["search of the defect's forms with the learned potential PET-MAD (289 atoms): 266 s on 16 vCPUs (AMD EPYC).", "relaxation with r²SCAN, 2 runs (289 atoms): 139 to 372 s each on 16 vCPUs (AMD EPYC).", "single point with r²SCAN, 4 runs (289 atoms): 343 to 837 s each on 32 vCPUs (AMD EPYC).", "relaxation with r²SCAN, 7 runs (289 atoms): 418 to 1,137 s each on 32 vCPUs (AMD EPYC, Intel Xeon).", "relaxations with a learned potential, and not DFT (289 atoms): 13 s on one shared H100.", "single point with HSE06, 2 runs (289 atoms): 304 to 517 s each on one H200.", "relaxation with HSE06, 3 runs (289 atoms): 69 to 408 s each on one H200.", "single point with HSE06 (289 atoms): 296 s on one H100.", "single point with LAK, 2 runs (289 atoms): 721 to 1,043 s each on 32 vCPUs (AMD EPYC)."]}